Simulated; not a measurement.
{"subject": "Diffusion of one Mn adatom on bare θ-TaN(0001), ending in Ta", "series": ["Adatoms on bare θ-TaN(0001), ending in Ta, in which the adatom changes", "Mn adatoms on bare faces of compounds and semiconductors, in which the substrate changes"], "substrate": "The cell has Ta₄₈N₃₆ and one adatom, in 10.15 × 10.15 Å at 120°, and is 24.1 Å high. The slab was cut from the bulk crystal, with 7 atomic layers, and Ta outermost on both sides. The lowest 3 are held at the bulk's places. Its lattice constants are r²SCAN+rVV10's. θ-TaN has the structure of WC, and isn't the usual hexagonal phase, ε. Barrier films are mostly cubic or amorphous. The clean slab was relaxed in each semilocal method, also from one random shake, which found nothing lower by over 0.02 eV.", "method": {"rev-vdW-DF2": "Plane-wave PAW in the DFT code, with a cutoff of 510 eV (the middle of a smooth one), 3 × 3 k-points centred on Γ, Gaussian smearing of 0.15 eV extrapolated to zero, and a dipole correction. Spin is collinear, with a free moment. Each site and saddle is converged to 0.03 eV/Å on DFT's own forces, and each saddle's DFT curvature along its path is negative or nearly zero, unless a doubt says otherwise. Forces had an SCF tolerance of 1e-6 eV an atom, which is looser than the default. Each energy had the default, and the program's search for lower electronic states. In a magnetic slab that search keeps the order of the slab's moments.", "r²SCAN+rVV10": "Converged in the same way in the same cell, with a cutoff of 510 eV. rev-vdW-DF2's points didn't give its barriers, so it had a search of its own, from those paths.", "RPBE": "Converged in the same way in the same cell, with a cutoff of 510 eV. rev-vdW-DF2's points didn't give its barriers, so it had a search of its own, from those paths.", "search": "The learned potential PET-OMat-S v1.0.0, corrected to this case's 42 rev-vdW-DF2 points, proposed the structures. From 6 unlike places it found 2 sites and traced 1 path between sites. Exchange with the surface's atoms isn't covered. Every energy here is DFT's, but which sites a saddle joins, and the stability of each point in other directions, rest on that corrected potential.", "left_out": "The energies have no zero-point or thermal part, and no spin–orbit coupling. The cell is neutral, and the surface has no defects but those named."}, "known_errors": ["Against 87 measured barriers on flat faces, mostly of metals, r²SCAN+rVV10's median error is 26% (0.08 eV), more often too high than too low, which misses our mark of 20%. Between cases that share an adatom or a substrate and differ by over 0.1 eV, it has the right order in 169 of 186 pairs, with a mean error of 47% of the mean difference. The measurements have errors too, and those of different laboratories sometimes differ severalfold. Only 9 of them aren't on metals (Ge(001), Si(001), TiO2(110), graphene), and there the median error is 31% (0.09 eV), or 26% in PBEsol.", "Against 26 measured adsorption energies of metal atoms, nearly all on metals, r²SCAN+rVV10's median error is 26% (0.53 eV; always guessing the measured median gives 15%), and it binds too strongly in 21. That misses our mark of 10%.", "A harder search from other starts, begun on another potential, was made for 19 random cases of this sort (4 slower ones, on the less symmetric faces above all, had not ended, and may do worse). It changed 1 of 18 barriers by over 0.03 eV (+0.12 eV), and 3 more had a value in only one of the searches. Rearranged structures are only met by chance, and it met one over 0.1 eV below the usual search's lowest in 4 of those cases. In one its lowest site was 0.1 eV (3%) lower.", "Thicker or wider slabs of this sort weren't tried with an adatom."], "meanings": "An adsorption energy is from the clean slab and the free atom, and is negative where the atom binds. A barrier for hopping is the highest saddle on the lowest route that was found from the adatom's lowest site to a copy of it, less that site's energy. A structure counts as rearranged, and not as a site, if an atom of the slab has left its place, or if the adatom lies over 2 Å below where it would touch the slab from above (by covalent radii).", "doubts": ["Some of these results are doubtful; see the notes after them."], "energies_eV": {"barrier for hopping, in the easiest direction": {"rev-vdW-DF2": 0.041, "r²SCAN+rVV10": 0.124, "RPBE": 0.056}, "adsorption energy": {"rev-vdW-DF2": -3.366, "r²SCAN+rVV10": -3.607, "RPBE": -3.038}}, "agreement_between_methods": ["The barrier for hopping spans 0.083 eV among these 3 methods, or 113% of their mean size.", "The adsorption energy spans 0.569 eV among these 3 methods, or 17% of their mean size.", "They agree on the sign of each energy that more than one of them gives."], "rates_per_second": {"about": "At 25, 100, 250 and 400 °C, for crossing one copy of that saddle from the site that its barrier counts from, by transition-state theory with no tunnelling or recrossing. Every method takes rev-vdW-DF2's prefactors, which treat the adatom alone, on a held slab, as a quantum harmonic oscillator. The prefactors haven't been checked against measurements, and an error of 0.1 eV in a barrier changes a rate 49-fold at 25 °C and 5.6-fold at 400 °C.", "hopping, in the easiest direction": {"prefactor": "6.0e11, 6.0e11, 6.0e11, 6.0e11 (from vibrations of 1.4, 1.4 and 5.0 THz at the site, and 3.2 and 5.1 THz across the saddle)", "note": "The barrier is under 3 kT from 25 °C in rev-vdW-DF2 and RPBE, and from 250 °C in r²SCAN+rVV10. The motion is then no longer by separate hops, and the rate is only a scale.", "rev-vdW-DF2": "1.2e11, 1.7e11, 2.4e11, 3.0e11", "r²SCAN+rVV10": "4.8e9, 1.3e10, 3.8e10, 7.1e10", "RPBE": "6.8e10, 1.0e11, 1.7e11, 2.3e11", "fastest_over_slowest": "25, 13, 6.3, 4.2"}}, "routes_in_rev-vdW-DF2": {"barrier for hopping, in the easiest direction": "Routes of this height span the whole plane. On the corrected potential one of them has 2 moves, of 1.7 and 1.7 Å, and advances by (0.0, 2.9) Å."}, "sites_and_saddles_in_rev-vdW-DF2": {"lowest site": {"nearest_neighbours_A": "1 Ta at 2.69, 2 Ta at 2.70", "height_over_the_clean_slab's_outermost_atom_A": 2.09, "most_displaced_atom_of_the_slab": "Ta, by 0.02 Å", "adatom's_Bader_charge_e": -0.06, "adatom's_Hirshfeld_moment_muB": 3.88, "cell's_moment_muB": 3.0, "change_in_the_work_function_eV": -0.71, "atoms_around_the_adatom_A": "Mn 0.00 0.00 0.00; Ta 1.70 0.00 -2.09; Ta -0.86 -1.48 -2.09; Ta -0.86 1.48 -2.09; N 0.00 0.00 -3.54; Ta 1.68 -2.91 -2.08; Ta 1.68 2.91 -2.08; Ta -3.37 0.00 -2.08"}, "saddle of the hop": {"energy_over_the_lowest_site_eV": 0.041, "nearest_neighbours_A": "2 Ta at 2.59", "height_over_the_clean_slab's_outermost_atom_A": 2.08, "most_displaced_atom_of_the_slab": "Ta, by 0.05 Å", "adatom's_Bader_charge_e": -0.03, "adatom's_Hirshfeld_moment_muB": 3.87, "cell's_moment_muB": 2.77, "change_in_the_work_function_eV": -0.69, "adatom's_rough_share_of_the_motion_along_the_path": 0.99, "atoms_around_the_adatom_A": "Mn 0.00 0.00 0.00; Ta -1.39 -0.60 -2.10; Ta 1.22 0.90 -2.10; Ta 1.18 -2.04 -2.05; Ta -1.34 2.33 -2.04; N -0.50 0.88 -3.54; N -0.50 -2.06 -3.55; N 2.04 -0.59 -3.55"}, "other site 1": {"energy_over_the_lowest_site_eV": 0.012, "nearest_neighbours_A": "3 Ta at 2.72", "height_over_the_clean_slab's_outermost_atom_A": 2.1, "most_displaced_atom_of_the_slab": "Ta, by 0.02 Å", "adatom's_Hirshfeld_moment_muB": 4.13, "cell's_moment_muB": 3.32, "change_in_the_work_function_eV": -0.71, "atoms_around_the_adatom_A": "Mn 0.00 0.00 0.00; Ta 0.85 -1.48 -2.11; Ta 0.85 1.49 -2.11; Ta -1.72 0.00 -2.11; N 1.69 0.00 -3.57; N -0.85 -1.47 -3.57; N -0.85 1.47 -3.57; Ta 3.38 0.00 -2.09; Ta -1.70 -2.93 -2.09; Ta -1.70 2.94 -2.09"}}, "in_the_other_searches": {"r²SCAN+rVV10": {"lowest site": {"nearest_neighbours_A": "3 Ta at 2.77", "size_of_the_adatom's_moment_muB": 4.56}, "saddle of the easiest hop": {"nearest_neighbours_A": "2 Ta at 2.67, 1 Ta at 3.17", "size_of_the_adatom's_moment_muB": 4.46}}, "RPBE": {"lowest site": {"nearest_neighbours_A": "1 Ta at 2.77, 2 Ta at 2.78", "size_of_the_adatom's_moment_muB": 4.3}, "saddle of the easiest hop": {"nearest_neighbours_A": "2 Ta at 2.65", "size_of_the_adatom's_moment_muB": 4.09}}}, "clean_surface": {"work_function_eV": {"rev-vdW-DF2": 5.22, "r²SCAN+rVV10": 5.22, "RPBE": 4.92}, "top_layer's_d_band_centre_from_the_Fermi_level_eV": {"rev-vdW-DF2": {"Ta": 1.27}}, "largest_Hirshfeld_moment_of_an_atom_muB": {"rev-vdW-DF2": 0.0, "r²SCAN+rVV10": 0.32, "RPBE": 0.0}}, "free_atom": {"moment_muB": {"rev-vdW-DF2": 5.0, "r²SCAN+rVV10": 5.0, "RPBE": 5.0}}, "notes_on_the_results": {"doubts": ["For the clean slab, the program warned in r²SCAN+rVV10 that a lower magnetic order may exist.", "For the lowest site and clean slab, the program warned in r²SCAN+rVV10 that it couldn't confirm the electronic state as the lowest.", "The clean slab is magnetic in r²SCAN+rVV10 (up to 0.32 μB on an atom), but not in rev-vdW-DF2 and RPBE. That magnetism may be an error of the functional, which its values then carry."]}, "run_times": ["r²SCAN+rVV10 relaxation of a clean slab (84 atoms): 3,736 s on 16 vCPUs (AMD EPYC).", "rev-vdW-DF2 relaxation of a clean slab, 2 runs (84 atoms): 76 to 416 s each on 16 vCPUs (AMD EPYC).", "search for sites and paths on the learned potential PET-OMat-S v1.0.0 (85 atoms): 91 s on 8 vCPUs (AMD EPYC).", "rev-vdW-DF2 single points that steer the search in the DFT code, 4 runs (85 atoms): 147 to 656 s each on 16 vCPUs (AMD EPYC, Intel Xeon).", "search for sites and paths on the learned potential PET-OMat-S v1.0.0, corrected to the DFT points so far, 10 runs (85 atoms): 106 to 212 s each on 8 vCPUs (AMD EPYC, Intel Xeon).", "rev-vdW-DF2 points that settle a minimum, and its search for lower states, in the DFT code, 2 runs (85 atoms): 590 to 1,045 s each on 16 vCPUs (AMD EPYC, Intel Xeon).", "rev-vdW-DF2 points that settle a saddle, and its search for lower states, in the DFT code, 3 runs (85 atoms): 1,923 to 2,798 s each on 16 vCPUs (Intel Xeon, Intel Xeon 6975P-C).", "rev-vdW-DF2 single point of a clean slab, with the search for lower states, in the DFT code (84 atoms): 363 s on 16 vCPUs (AMD EPYC).", "rev-vdW-DF2 states of a free atom in the DFT code (1 atoms): 78 s on 8 vCPUs (Intel Xeon).", "rev-vdW-DF2 single points for the adatom's vibrations in the DFT code, 2 runs (85 atoms): 1,222 to 1,385 s each on 16 vCPUs (Intel Xeon).", "r²SCAN+rVV10 single point of a clean slab, with the search for lower states, in the DFT code (84 atoms): 2,567 s on 16 vCPUs (AMD EPYC).", "r²SCAN+rVV10 states of a free atom in the DFT code (1 atoms): 39 s on 8 vCPUs (AMD EPYC).", "r²SCAN+rVV10 points that settle a minimum, and its search for lower states, in the DFT code, 2 runs (85 atoms): 6,181 to 6,767 s each on 16 vCPUs (Intel Xeon).", "r²SCAN+rVV10 points that settle a saddle, and its search for lower states, in the DFT code, 2 runs (85 atoms): 2,399 to 7,086 s each on 16 vCPUs (AMD EPYC 9755, Intel Xeon 6975P-C).", "r²SCAN+rVV10 single points that steer the search in the DFT code, 2 runs (85 atoms): 767 to 1,638 s each on 16 vCPUs (AMD EPYC, Intel Xeon).", "RPBE relaxation of a clean slab, 2 runs (84 atoms): 134 to 441 s each on 16 vCPUs (AMD EPYC).", "RPBE single point of a clean slab, with the search for lower states, in the DFT code (84 atoms): 514 s on 16 vCPUs (AMD EPYC).", "RPBE states of a free atom in the DFT code (1 atoms): 37 s on 8 vCPUs (Intel Xeon).", "RPBE points that settle a minimum, and its search for lower states, in the DFT code, 3 runs (85 atoms): 1,186 to 1,756 s each on 16 vCPUs (AMD EPYC 9755, Intel Xeon).", "RPBE points that settle a saddle, and its search for lower states, in the DFT code, 2 runs (85 atoms): 731 to 7,414 s each on 16 vCPUs (Intel Xeon, Intel Xeon Platinum 8488C).", "RPBE single points that steer the search in the DFT code, 2 runs (85 atoms): 237 to 334 s each on 16 vCPUs (Intel Xeon, Intel Xeon 6975P-C)."]}